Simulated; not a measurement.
{"formula": "BaTiO3", "space_group": "P4mm", "property": "infrared spectrum", "method": {"name": "r²SCAN, from the harmonic vibrations at Γ and the Born charges", "program": "dft", "known_error": "In our tests of r²SCAN on 200 measured infrared and Raman lines of 41 crystals, half of the frequencies were within 1.6% and nine in ten within 7%, soft ones worst, but no intensity was compared with a measurement."}, "notes": ["By symmetry, the optical modes are B1, seen in Raman spectra alone; and 3A1 + 4E, seen in both Raman and infrared spectra.", "The lines are at their harmonic, transverse frequencies, and a negative one is imaginary. Stability away from Γ wasn't calculated. Intensities are areas, averaged over directions and for a mole of the formula as it's written. A relative one has the largest as 100, and is null where symmetry forbids the line. Brackets give the direction of the field that is absorbed. Only the main shares of the kinetic energy are given. A line with no motion named may still stretch bonds.", "The remaining notes are on the crystal's structure and ground state.", "The gap in r²SCAN is typically 20 to 30% too narrow, by our tests."], "caution": "Some of these results are doubtful; see the notes after them.", "values": {"infrared_active_lines": 7, "strongest_line_cm-1": null, "as_calculated_for_the_unstable_structure": {"strongest_line_cm-1": null, "its_intensity_km_per_mol": null, "total_intensity_km_per_mol": 8827, "highest_polar_longitudinal_frequency_cm-1": 739, "lines": [{"frequency_cm-1": -129, "symmetry": "E (⊥ c)", "relative_intensity": 100, "raman_active": true, "kinetic_energy": "O 54%, Ti 46%", "motion": "stretches Ti–O"}, {"frequency_cm-1": 167, "symmetry": "A1 (∥ c)", "relative_intensity": 4, "raman_active": true, "kinetic_energy": "Ba 41%, O 37%, Ti 23%"}, {"frequency_cm-1": 176, "symmetry": "E (⊥ c)", "relative_intensity": 3, "raman_active": true, "kinetic_energy": "Ba 41%, Ti 30%, O 29%"}, {"frequency_cm-1": 294, "symmetry": "B1", "relative_intensity": null, "raman_active": true, "kinetic_energy": "O 100%"}, {"frequency_cm-1": 305, "symmetry": "E (⊥ c)", "relative_intensity": 0, "raman_active": true, "kinetic_energy": "O 100%"}, {"frequency_cm-1": 358, "symmetry": "A1 (∥ c)", "relative_intensity": 20, "raman_active": true, "kinetic_energy": "Ti 53%, O 47%"}, {"frequency_cm-1": 472, "symmetry": "E (⊥ c)", "relative_intensity": 3, "raman_active": true, "kinetic_energy": "O 97%", "motion": "stretches Ti–O"}, {"frequency_cm-1": 552, "symmetry": "A1 (∥ c)", "relative_intensity": 12, "raman_active": true, "kinetic_energy": "O 96%", "motion": "stretches Ti–O"}]}}, "structure": {"cell": {"a": 3.972, "c": 4.113}, "sites": [["Ba", "1a", 0, 0, 0], ["Ti", "1b", 0.5, 0.5, 0.4819], ["O", "1b", 0.5, 0.5, 0.0391], ["O", "2c", 0.5, 0, 0.5221]], "relaxed_in": "r²SCAN", "starting_structure": "a measured one from the Crystallography Open Database"}, "measured": ["The measured highest Raman-active phonon that isn't an LO mode is 515 cm⁻¹, by Raman scattering, on a single crystal (Zhang et al., arXiv:2511.14974, 2025).", "A measured frequency includes anharmonicity, which a harmonic one leaves out, and a mode that the measurement doesn't see can lie higher."], "ground_state": {"method": "r²SCAN", "program": "dft", "energy_above_hull_meV_per_atom": 0, "magnetic_order": "none"}, "notes_on_the_results": {"notes": ["The mode at 129i cm⁻¹ would give the strongest line if its frequency were real. No line or strength counts as a value, since the structure is unstable.", "The Born charges, as means over directions and each element's atoms, are 2.76 for Ba, 6.30 for Ti and −3.02 for O.", "An imaginary frequency means that in r²SCAN the crystal would distort along that vibration. Moving the atoms along the vibration at 129i cm⁻¹ would lower the space group to Cm or Pm, or further, depending on how its components are combined."]}, "run_times": {"this_property": ["r²SCAN DFPT Γ-point phonons, permittivity and Born charges with their ground state (5 atoms, 250 k-points, 360-point k-mesh for the field's response in a reduced basis): 2.4 min on 4 vCPUs (Intel Xeon)."]}}